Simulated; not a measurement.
{"formula": "AgAuGa2Te4", "space_group": "I-4", "property": "Seebeck coefficient against doping and temperature", "of": {"carriers": "electrons"}, "method": {"name": "Boltzmann equation at a constant relaxation time, on HSE06's bands with spin–orbit coupling, as our own script fitted them to its levels and r²SCAN's", "program": "The DFT code and BoltzTraP2 26.3.1", "known_error": "In our tests on five undoped semimetals at 300 K, it had the wrong sign in two, and missed the measured coefficients by 8 to 79 μV/K, while it gave another, Fe₂VAl, a false gap of about 1 eV. In later tests with the DFT code on ScAs and WSi₂, whose bands overlap by over 1 eV, it had the right signs, and missed their small coefficients by up to 7 μV/K. In our tests on 16 doped crystals with gaps under 1 eV in r²SCAN, it missed 66 measured coefficients by 20 μV/K in the median, and nine in ten by under 70."}, "notes": ["BoltzTraP2 interpolated the bands from 196 k-points that symmetry leaves distinct, and misses further points near the edges by about 7 meV.", "The undoped values hang on the gap, and the coefficient above all on the assumption that electrons and holes have the same relaxation time. At 300 and 600 K they hold only for a perfect crystal, since a real one's defects can outnumber so few carriers. At 300 K the coefficient can be tens of μV/K off, since the sums count no state over 18 kT from the Fermi level.", "Each mass is that of one parabolic band with as many electrons and the same conductivity or Seebeck coefficient. Those are of the electrons alone, and count the undoped crystal's own among them.", "The values without an axis are for grains of all orientations side by side.", "While one sign of carrier conducts, the coefficient depends on how the relaxation time changes with energy, and not on its length. The second set of values has scattering in proportion to the density of states, which in doped crystals missed measurements by more, nearly always falling short, and sometimes had the wrong sign.", "Doping only moves the Fermi level in the static crystal's bands, which is crude at 10²¹ per cm³. Phonon drag and polarons are left out, and whether the crystal can be so doped or so heated isn't calculated.", "The remaining notes are on the crystal's structure and ground state.", "The ground state's two gaps alone don't show whether spin–orbit coupling has inverted the bands.", "r²SCAN+rVV10 puts Cu's and Ag's filled d levels too high, so such a compound's gap is typically 0.6 to 1.1 eV too narrow, and can close.", "With spin–orbit coupling a gap in r²SCAN+rVV10 is usually too narrow, unless the bands are inverted, so it needn't be nearer the real one than the gap without."], "caution": "Some of these results are doubtful; see the notes after them.", "values": {"net_doping_per_cm3": [1e+18, 1e+19, 1e+20, 1e+21], "seebeck_coefficient_microvolt_per_K": {"300 K": [-153, -49, null, null], "600 K": [-242, -97, null, null], "900 K": [-289, -145, null, null]}, "seebeck_coefficient_with_scattering_by_density_of_states_microvolt_per_K": {"300 K": [-101, -13, null, null], "600 K": [-174, -35, null, null], "900 K": [-222, -63, null, null]}, "seebeck_coefficient_by_axis_microvolt_per_K": {"a": {"300 K": [-153, -49, null, null], "600 K": [-242, -97, null, null], "900 K": [-290, -147, null, null]}, "c": {"300 K": [-152, -48, null, null], "600 K": [-240, -95, null, null], "900 K": [-286, -142, null, null]}}, "conductivity_over_relaxation_time_1e18_per_ohm_m_s": {"300 K": [0.39, 2.8, null, null], "600 K": [0.33, 2.6, null, null], "900 K": [0.3, 2.3, null, null]}, "conductivity_over_relaxation_time_by_axis_1e18_per_ohm_m_s": {"a": {"300 K": [0.37, 2.7, null, null], "600 K": [0.32, 2.5, null, null], "900 K": [0.29, 2.2, null, null]}, "c": {"300 K": [0.42, 3.0, null, null], "600 K": [0.36, 2.8, null, null], "900 K": [0.33, 2.5, null, null]}}, "undoped_seebeck_coefficient_microvolt_per_K": {"300 K": -638, "600 K": -341, "900 K": -227}, "undoped_seebeck_coefficient_with_scattering_by_density_of_states_microvolt_per_K": {"300 K": -959, "600 K": -495, "900 K": -328}, "undoped_seebeck_coefficient_by_axis_microvolt_per_K": {"a": {"300 K": -730, "600 K": -350, "900 K": -228}, "c": {"300 K": -500, "600 K": -326, "900 K": -225}}, "undoped_conductivity_over_relaxation_time_1e18_per_ohm_m_s": {"300 K": 8.4e-06, "600 K": 0.0074, "900 K": 0.091}, "undoped_conductivity_over_relaxation_time_by_axis_1e18_per_ohm_m_s": {"a": {"300 K": 7.6e-06, "600 K": 0.007, "900 K": 0.087}, "c": {"300 K": 1e-05, "600 K": 0.0082, "900 K": 0.099}}, "undoped_carriers_of_each_sign_per_cm3": {"300 K": 17000000000000.0, "600 K": 1.8e+16, "900 K": 2.6e+17}, "fermi_level_above_the_conduction_band_bottom_eV": {"300 K": [0.04, 0.21, null, null], "600 K": [0.0, 0.19, null, null], "900 K": [-0.07, 0.16, null, null]}, "conductivity_mass_in_electron_masses": {"300 K": [0.073, 0.1, null, null], "600 K": [0.085, 0.11, null, null], "900 K": [0.1, 0.12, null, null]}, "seebeck_mass_in_electron_masses": {"300 K": [0.063, 0.076, null, null], "600 K": [0.068, 0.08, null, null], "900 K": [0.077, 0.09, null, null]}, "highest_power_factor_over_relaxation_time_1e10_W_per_m_K2_s": {"300 K": 0.91, "600 K": 3.4, "900 K": 10}, "doping_at_that_power_factor_per_cm3": {"300 K": 1e+18, "600 K": 7e+19, "900 K": 9e+19}, "seebeck_coefficient_at_that_power_factor_microvolt_per_K": {"300 K": -135, "600 K": -58, "900 K": -97}, "with_a_coefficient_of_at_least_100_microvolt_per_K": {"highest_power_factor_over_relaxation_time_1e10_W_per_m_K2_s": {"600 K": 2.5, "900 K": 6.1}, "doping_at_that_power_factor_per_cm3": {"600 K": 5e+18, "900 K": 4e+19}, "seebeck_coefficient_at_that_power_factor_microvolt_per_K": {"600 K": -133, "900 K": -100}}, "gap_of_these_bands_eV": 0.58}, "structure": {"cell": {"a": 6.271, "c": 12.132}, "sites": [["Ag", "2a", 0, 0, 0], ["Au", "2c", 0, 0.5, 0.25], ["Ga", "2b", 0, 0, 0.5], ["Ga", "2d", 0, 0.5, 0.75], ["Te", "8g", 0.2358, 0.2479, 0.6259]], "relaxed_in": "r²SCAN+rVV10", "starting_structure": "a calculated one from the Open Quantum Materials Database"}, "ground_state": {"method": "r²SCAN+rVV10", "program": "dft", "energy_above_hull_meV_per_atom": 21, "magnetic_order": "none"}, "notes_on_the_results": {"notes": ["The bands are r²SCAN's, corrected by a fit to HSE06's own levels at 35 k-points. Near the edges the fit misses a point that is left out of it by about 5 meV, on average.", "The bands have a gap of 0.58 eV, against a gap of 0.14 eV in r²SCAN with spin–orbit coupling. HSE06 was made self-consistent on a thin k-mesh, which can widen a narrow gap by about 0.05 eV.", "Within 0.3 eV of their bottom, the conduction bands have minima at Γ (one valley).", "The undoped crystal's own electrons and holes change the coefficient by 10 μV/K or more up to 10¹⁸ per cm³ at 900 K, and the second set's often at heavier doping and lower temperature too. Those values hang on the gap, and on giving electrons and holes the same relaxation time.", "A null Seebeck coefficient at one doping is where the Fermi level would lie over 0.5 eV beyond the gap, which wasn't calculated.", "The highest power factor is sought among the dopings of 10¹⁷ to 10²¹ per cm³ that give the coefficient the carriers' own sign, and leave the Fermi level within 0.5 eV of the gap. At 600 and 900 K it is still rising at one of those limits. At 600 and 900 K its coefficient is under 100 μV/K in size, so the carriers' own conduction of heat would leave a poor thermoelectric."]}, "run_times": {"this_property": ["r²SCAN single point, 2 runs (8 atoms): 11 s (36 k-points) and 20 s (144 k-points) on 4 vCPUs (AMD EPYC).", "r²SCAN single point with band energies, 3 runs (8 atoms, 5×5×5 k-mesh): from 15 s (bands at 3 k-points) to 37 s (bands at 80 k-points) on 4 vCPUs (AMD EPYC), summing to 68 s.", "r²SCAN+SOC single point with band energies, 6 runs (8 atoms, 75 k-points): from 9 s (bands at 5 k-points) to 35 s (bands at 34 k-points) on 16 vCPUs, summing to 2.3 min.", "Gaussian-process model of a hybrid's correction to the bands, 3 runs: 1 s each on 4 vCPUs (Intel Xeon), summing to 3 s.", "HSE06+SOC single point with band energies, 2 runs (8 atoms, 16 k-points, light settings): 4.2 min (bands at 12 k-points) and 4.8 min (bands at 18 k-points) on 16 vCPUs (Intel Xeon).", "BoltzTraP2, band interpolation and Boltzmann transport (8 atoms, 10 bands, 196 irreducible k-points): 7 s on 4 vCPUs (Intel Xeon).", "BoltzTraP2, band interpolation and search for valleys (8 atoms, 10 bands, 196 irreducible k-points): 7 s on 4 vCPUs (Intel Xeon).", "Together these used 3.1 vCPU-hours."]}}